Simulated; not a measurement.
{"material": "RhPb on 4H-SiC(000-1)", "family": "contacts to silicon carbide", "design": {"semiconductor": "4H-SiC", "face": "(000-1)", "contact": "RhPb"}, "name": "RhPb on 4H-SiC(000-1)", "semiconductor": "4H-SiC", "semiconductor_face": "(000-1)", "contact": "RhPb", "contact_structure": "relaxed from COD 1537877", "contact_space_group": "P6/mmm", "spin": "none, so any magnetic order is left out", "terminating_element": null, "segregated_element": null, "method": "Periodic cells of alternating semiconductor and contact, each with two interfaces and its own orientation of the contact, which takes the strain. The learned potential PET-MAD chose each cell's endings and arrangement. Our DFT code then relaxed all but the semiconductor's middle in r²SCAN (PAW, 480 eV). A barrier joins r²SCAN's Fermi level to the bulk's HSE06 band edges through the electrostatic potential in that middle, with spin–orbit coupling in the valence edge. It is the named face's, and the interface energy is the mean of that face's and the opposite one's. The interface energy is against the bulk semiconductor and the strained contact, whose strain energy is the learned potential's, at the chemical potentials given, which are in the middle of any range that is left free, and against the pure element for any added atoms. That with no reservoir has each cell at the potentials that favour it least, of those that the two crystals allow. A relaxation has settled once its forces are under 0.12 eV/Å and the next step promises under 0.03 eV, or once they are under 0.35 eV/Å and two steps have gained under 0.03 eV.", "check_against_measurements": {"summary": "This method failed its comparison with measurements on such contacts. Against 8 published barriers of cleanly laid or reacted contacts on bare 6H-SiC, it was 0.39 eV off (root mean square), and 0.18 eV too high on average. Seven more, on oxygen-covered 3C-SiC, were 0.71 eV too low. Over all 15, the difference between two contacts was 0.51 eV off, which is worse than the 0.41 eV of predicting none, and had the right sign in only 12 of 23 pairs that differ by 0.2 eV or more. Most compounds, and interface energies, are unchecked. The calculated gaps are 0.11 to 0.14 eV under the measured ones in Hara's thesis (Kyoto University). So these values are this method's, and aren't known to be a real contact's.", "properties": {}}, "notes": ["on this polar face the barrier is rough, as the potential's slope in the semiconductor's middle is followed in a straight line to the face", "every interface is clean and at 0 K; the search lets the outer 3 to 4 Å of each crystal mix, which for a reactive metal can take up most or all of the contact, as that may be only 11 Å thick", "the search is short and can miss the lowest arrangement, and the barriers have no image lowering or band bending", "the k-mesh is shifted to leave out the zone's centre, so states at a band's very edge aren't sampled; a negative barrier means that the Fermi level lies in the band, and its size is rough", "VASP supplied the band edges' small steps from the k-mesh to the true extrema, and the spin–orbit shift", "the search could add or remove outer atoms, so the element that meets the contact needn't be the one that usually ends this face"], "caution": "Some of these results are doubtful; see the notes after them.", "electron_barrier_eV": 1.14, "hole_barrier_eV": 2.0, "hse06_band_gap_eV": 3.14, "interface_energy_J_per_m2": 0.49, "interface_energy_with_no_reservoir_J_per_m2": 1.03, "values_are": "means over the cells", "cells_without_a_result": 0, "barrier_standard_error_eV": 0.19, "barrier_standard_error_is": "from the 0.27 eV by which such a contact's cells usually scatter", "chemical_potentials_against_the_elements_eV": {"Si": -0.36, "C": -0.36, "Rh": -0.15, "Pb": -0.15}, "cells": [{"contact_face": "(10-10)", "contact_strains_percent": [3.5, -6.6], "area_angstrom2": 49.2, "formula": "C54Pb18Rh23Si61", "electron_barrier_eV": 1.15, "hole_barrier_eV": 1.99, "interface_energy_J_per_m2": 0.79, "rough_electron_barrier_at_the_opposite_face_eV": 0.88, "k_mesh": [6, 4, 1], "largest_force_eV_per_angstrom": 0.068, "relaxation_settled": true, "thickest_mixed_layer_angstrom": 1.8, "contact_atoms": 41, "contact_atoms_over_3.6_angstrom_from_the_semiconductors": 24, "structure_from_the_learned_potential": {"lattice_angstrom": [[4.614, 2.664, 0.0], [-4.614, 7.991, 0.0], [0.011, 3.54, 41.701]], "species": ["Pb", "Pb", "Rh", "Rh", "Si", "Pb", "Pb", "Rh", "Rh", "Rh", "Rh", "Si", "Si", "Si", "Si", "Si", "Si", "C", "C", "C", "C", "C", "C", "Si", "Si", "Si", "Si", "Si", "Si", "C", "C", "C", "C", "C", "C", "Si", "Si", "Si", "Si", "Si", "Si", "C", "C", "C", "C", "C", "C", "Si", "Si", "Si", "Si", "Si", "Si", "C", "C", "C", "C", "C", "C", "Si", "Si", "Si", "Si", "Si", "Si", "C", "C", "C", "C", "C", "C", "Si", "Si", "Si", "Si", "Si", "Si", "C", "C", "C", "C", "C", "C", "Si", "Si", "Si", "Si", "Si", "Si", "C", "C", "C", "C", "C", "C", "Si", "Si", "Si", "Si", "Si", "Si", "C", "C", "C", "C", "C", "C", "Si", "Si", "Si", "Si", "Si", "Si", "C", "C", "C", "C", "C", "C", "Si", "Si", "Si", "Si", "Si", "Si", "Rh", "Rh", "Rh", "Rh", "Rh", "Pb", "Pb", "Pb", "Pb", "Rh", "Rh", "Pb", "Pb", "Rh", "Rh", "Rh", "Rh", "Pb", "Pb", "Pb", "Pb", "Rh", "Rh", "Pb", "Pb", "Rh", "Rh", "Rh", "Rh", "Pb", "Pb"], "cartesian_positions_angstrom": [[1.281, 1.052, -14.829], [-1.519, 5.92, -14.828], [1.261, 6.54, -14.789], [3.202, 3.157, -14.79], [2.934, 5.252, -13.81], [0.575, 3.883, -13.28], [-0.062, 8.851, -13.062], [1.535, 0.877, -12.057], [-1.549, 6.222, -12.057], [1.561, 6.213, -12.035], [3.082, 3.579, -12.032], [-1.543, 7.99, -10.389], [-0.02, 5.339, -10.386], [-3.067, 5.348, -10.382], [-4.595, 7.994, -10.38], [1.535, 2.646, -10.387], [-1.533, 2.669, -10.379], [0.001, 3.556, -9.82], [-0.001, 8.881, -9.805], [1.531, 6.224, -9.748], [3.076, 3.546, -9.746], [-1.54, 6.225, -9.72], [-3.072, 8.878, -9.721], [0.0, 3.555, -7.886], [-0.001, 8.882, -7.878], [1.537, 6.22, -7.86], [3.077, 3.553, -7.86], [-1.54, 6.22, -7.847], [-3.075, 8.88, -7.847], [1.534, 4.441, -7.265], [-1.535, 4.438, -7.26], [-0.002, 1.784, -7.26], [0.001, 7.11, -7.256], [-1.535, 9.77, -7.255], [-3.082, 7.103, -7.25], [-1.536, 9.768, -5.349], [-0.0, 1.78, -5.351], [0.001, 7.106, -5.35], [-3.078, 7.103, -5.348], [1.537, 4.44, -5.354], [-1.536, 4.439, -5.352], [-0.001, 8.879, -4.723], [1.538, 0.89, -4.727], [1.539, 6.216, -4.728], [-1.538, 6.215, -4.727], [3.076, 3.553, -4.728], [0.001, 3.554, -4.726], [0.0, 8.879, -2.832], [1.538, 0.888, -2.832], [1.538, 6.215, -2.832], [-1.538, 6.215, -2.832], [3.076, 3.552, -2.832], [0.0, 3.552, -2.832], [-3.076, 5.327, -2.209], [-1.538, 7.991, -2.209], [-1.538, 2.664, -2.209], [0.0, 5.327, -2.209], [0.0, 0.0, -2.209], [1.538, 2.664, -2.209], [-3.076, 5.327, -0.315], [-1.538, 7.991, -0.315], [-1.538, 2.664, -0.315], [0.0, 5.327, -0.315], [0.0, 0.0, -0.315], [1.538, 2.664, -0.315], [0.0, 8.879, 0.315], [1.538, 0.888, 0.315], [1.538, 6.215, 0.315], [-1.538, 6.215, 0.315], [3.076, 3.552, 0.315], [0.0, 3.552, 0.315], [0.0, 8.879, 2.203], [1.538, 0.888, 2.203], [1.538, 6.215, 2.203], [-1.538, 6.215, 2.203], [3.076, 3.552, 2.203], [0.0, 3.552, 2.203], [-1.538, 9.767, 2.826], [0.0, 1.776, 2.826], [0.0, 7.103, 2.826], [-3.076, 7.103, 2.826], [1.538, 4.44, 2.826], [-1.538, 4.44, 2.826], [-1.537, 9.766, 4.719], [0.003, 1.777, 4.718], [-0.002, 7.102, 4.722], [-3.076, 7.102, 4.721], [1.538, 4.441, 4.719], [-1.538, 4.441, 4.721], [-0.0, 8.876, 5.358], [1.54, 0.886, 5.353], [1.536, 6.216, 5.357], [-1.54, 6.214, 5.362], [3.079, 3.553, 5.346], [0.0, 3.554, 5.352], [3.078, 3.551, 7.226], [-3.073, 8.875, 7.236], [0.0, 3.554, 7.236], [1.533, 6.213, 7.243], [-0.001, 8.872, 7.244], [-1.54, 6.212, 7.249], [1.543, 2.664, 7.846], [-4.614, 7.986, 7.859], [-1.539, 2.663, 7.859], [-1.538, 7.984, 7.883], [-0.004, 5.327, 7.884], [-3.078, 5.323, 7.887], [1.547, 2.664, 9.727], [0.002, 0.002, 9.744], [-1.53, 2.658, 9.745], [-1.545, 7.983, 9.781], [1.533, 7.984, 9.782], [-0.007, 5.318, 9.782], [1.536, 0.897, 10.363], [0.012, 3.538, 10.364], [3.081, 3.55, 10.373], [-0.008, 8.881, 10.402], [1.54, 6.2, 10.402], [-1.55, 6.204, 10.436], [1.345, 1.088, 12.223], [0.085, 3.283, 12.225], [3.242, 3.642, 12.249], [1.569, 6.164, 12.274], [-0.031, 8.925, 12.275], [-1.586, 6.186, 12.332], [0.023, 7.11, 13.657], [-1.406, 4.281, 13.658], [-3.151, 7.288, 13.66], [3.016, 1.832, 13.673], [1.57, 4.361, 13.676], [-0.12, 1.696, 15.057], [-2.848, 5.451, 15.631], [1.08, 4.878, 16.617], [-1.372, 9.129, 16.626], [-1.269, 3.628, 16.806], [-3.635, 7.731, 16.806], [-2.293, 5.766, 18.591], [-0.053, 1.734, 18.414], [-2.292, 8.452, 19.213], [0.038, 4.427, 19.206], [0.009, 9.772, 19.388], [2.332, 5.758, 19.393], [-0.003, 7.089, 20.211], [2.261, 3.069, 20.177], [-3.582, 7.76, 21.857], [-1.208, 3.641, 21.859], [-1.248, 9.028, 21.832], [1.051, 5.038, 21.831], [-0.16, 6.996, 23.464], [2.184, 3.024, 23.45], [-0.182, 9.71, 24.423], [2.177, 5.62, 24.425], [-2.473, 8.367, 24.337], [-0.132, 4.309, 24.34], [-2.484, 5.657, 25.048], [-0.116, 1.694, 25.337]]}, "structure_relaxed_in_r2scan": {"lattice_angstrom": [[4.614, 2.664, 0.0], [-4.614, 7.991, 0.0], [0.002, 3.535, 41.65]], "species": ["Pb", "Pb", "Rh", "Rh", "Si", "Pb", "Pb", "Rh", "Rh", "Rh", "Rh", "Si", "Si", "Si", "Si", "Si", "Si", "C", "C", "C", "C", "C", "C", "Si", "Si", "Si", "Si", "Si", "Si", "C", "C", "C", "C", "C", "C", "Si", "Si", "Si", "Si", "Si", "Si", "C", "C", "C", "C", "C", "C", "Si", "Si", "Si", "Si", "Si", "Si", "C", "C", "C", "C", "C", "C", "Si", "Si", "Si", "Si", "Si", "Si", "C", "C", "C", "C", "C", "C", "Si", "Si", "Si", "Si", "Si", "Si", "C", "C", "C", "C", "C", "C", "Si", "Si", "Si", "Si", "Si", "Si", "C", "C", "C", "C", "C", "C", "Si", "Si", "Si", "Si", "Si", "Si", "C", "C", "C", "C", "C", "C", "Si", "Si", "Si", "Si", "Si", "Si", "C", "C", "C", "C", "C", "C", "Si", "Si", "Si", "Si", "Si", "Si", "Rh", "Rh", "Rh", "Rh", "Rh", "Pb", "Pb", "Pb", "Pb", "Rh", "Rh", "Pb", "Pb", "Rh", "Rh", "Rh", "Rh", "Pb", "Pb", "Pb", "Pb", "Rh", "Rh", "Pb", "Pb", "Rh", "Rh", "Rh", "Rh", "Pb", "Pb"], "cartesian_positions_angstrom": [[1.271, 1.062, -14.834], [-1.524, 5.903, -14.834], [1.264, 6.515, -14.723], [3.194, 3.17, -14.723], [2.964, 5.267, -13.767], [0.6, 3.901, -13.294], [-0.084, 8.835, -13.099], [1.535, 0.864, -12.045], [-1.561, 6.228, -12.045], [1.551, 6.216, -11.991], [3.08, 3.566, -11.991], [-1.539, 7.993, -10.402], [-0.026, 5.334, -10.397], [-3.07, 5.352, -10.386], [-4.591, 7.987, -10.385], [1.529, 2.641, -10.398], [-1.535, 2.667, -10.382], [0.002, 3.555, -9.804], [-0.002, 8.88, -9.782], [1.528, 6.222, -9.742], [3.075, 3.543, -9.742], [-1.538, 6.225, -9.718], [-3.069, 8.877, -9.718], [0.0, 3.553, -7.888], [-0.001, 8.88, -7.878], [1.535, 6.218, -7.872], [3.075, 3.55, -7.872], [-1.538, 6.22, -7.854], [-3.073, 8.879, -7.854], [1.536, 4.44, -7.258], [-1.538, 4.438, -7.254], [-0.002, 1.779, -7.255], [0.002, 7.106, -7.247], [-1.536, 9.769, -7.247], [-3.079, 7.103, -7.243], [-1.537, 9.768, -5.35], [-0.001, 1.778, -5.354], [0.001, 7.105, -5.35], [-3.077, 7.103, -5.348], [1.537, 4.44, -5.355], [-1.537, 4.438, -5.354], [-0.001, 8.88, -4.721], [1.537, 0.89, -4.724], [1.539, 6.215, -4.724], [-1.538, 6.215, -4.724], [3.076, 3.553, -4.724], [0.0, 3.552, -4.725], [0.0, 8.879, -2.832], [1.538, 0.888, -2.832], [1.538, 6.215, -2.832], [-1.538, 6.215, -2.832], [3.076, 3.552, -2.832], [0.0, 3.552, -2.832], [-3.076, 5.327, -2.209], [-1.538, 7.991, -2.209], [-1.538, 2.664, -2.209], [0.0, 5.327, -2.209], [0.0, 0.0, -2.209], [1.538, 2.664, -2.209], [-3.076, 5.327, -0.315], [-1.538, 7.991, -0.315], [-1.538, 2.664, -0.315], [0.0, 5.327, -0.315], [0.0, 0.0, -0.315], [1.538, 2.664, -0.315], [0.0, 8.879, 0.315], [1.538, 0.888, 0.315], [1.538, 6.215, 0.315], [-1.538, 6.215, 0.315], [3.076, 3.552, 0.315], [0.0, 3.552, 0.315], [0.0, 8.879, 2.203], [1.538, 0.888, 2.203], [1.538, 6.215, 2.203], [-1.538, 6.215, 2.203], [3.076, 3.552, 2.203], [0.0, 3.552, 2.203], [-1.538, 9.767, 2.826], [0.0, 1.776, 2.826], [0.0, 7.103, 2.826], [-3.076, 7.103, 2.826], [1.538, 4.44, 2.826], [-1.538, 4.44, 2.826], [-1.537, 9.765, 4.721], [0.002, 1.776, 4.72], [-0.003, 7.101, 4.724], [-3.076, 7.101, 4.723], [1.537, 4.44, 4.721], [-1.54, 4.438, 4.724], [-0.001, 8.875, 5.358], [1.54, 0.886, 5.353], [1.534, 6.215, 5.358], [-1.541, 6.212, 5.361], [3.078, 3.552, 5.346], [-0.0, 3.553, 5.353], [3.079, 3.552, 7.229], [-3.072, 8.875, 7.241], [0.0, 3.554, 7.241], [1.531, 6.213, 7.25], [-0.004, 8.872, 7.249], [-1.542, 6.212, 7.254], [1.545, 2.666, 7.848], [-4.614, 7.989, 7.857], [-1.538, 2.662, 7.857], [-1.541, 7.984, 7.886], [-0.007, 5.326, 7.886], [-3.08, 5.323, 7.884], [1.548, 2.667, 9.732], [0.003, 0.003, 9.745], [-1.532, 2.661, 9.745], [-1.551, 7.981, 9.794], [1.53, 7.984, 9.785], [-0.013, 5.318, 9.794], [1.531, 0.904, 10.37], [0.013, 3.534, 10.37], [3.085, 3.554, 10.376], [-0.013, 8.886, 10.396], [1.54, 6.197, 10.396], [-1.559, 6.201, 10.448], [1.352, 1.081, 12.244], [0.081, 3.292, 12.245], [3.226, 3.632, 12.262], [1.562, 6.171, 12.267], [-0.025, 8.917, 12.267], [-1.587, 6.184, 12.363], [0.047, 7.126, 13.637], [-1.423, 4.243, 13.677], [-3.187, 7.293, 13.677], [3.021, 1.833, 13.678], [1.569, 4.36, 13.677], [-0.225, 1.64, 15.08], [-2.935, 5.402, 15.641], [1.095, 4.814, 16.564], [-1.428, 9.185, 16.565], [-1.274, 3.585, 16.75], [-3.678, 7.75, 16.749], [-2.243, 5.797, 18.553], [-0.024, 1.753, 18.436], [-2.207, 8.508, 19.07], [0.124, 4.473, 19.07], [0.098, 9.831, 19.412], [2.421, 5.808, 19.413], [0.037, 7.113, 20.14], [2.284, 3.082, 20.137], [-3.56, 7.71, 21.862], [-1.244, 3.698, 21.863], [-1.256, 9.001, 21.789], [1.027, 5.046, 21.79], [-0.15, 7.003, 23.443], [2.176, 3.019, 23.392], [-0.202, 9.74, 24.41], [2.195, 5.59, 24.409], [-2.474, 8.348, 24.313], [-0.147, 4.319, 24.315], [-2.485, 5.656, 25.012], [-0.106, 1.701, 25.25]]}}, {"contact_face": "(0001)", "contact_strains_percent": [-6.6, -6.6], "area_angstrom2": 24.6, "formula": "C24Pb10Rh12Si28", "electron_barrier_eV": 1.12, "hole_barrier_eV": 2.01, "interface_energy_J_per_m2": 0.19, "rough_electron_barrier_at_the_opposite_face_eV": 1.78, "k_mesh": [6, 6, 1], "largest_force_eV_per_angstrom": 0.097, "relaxation_settled": true, "thickest_mixed_layer_angstrom": 0.1, "contact_atoms": 22, "contact_atoms_over_3.6_angstrom_from_the_semiconductors": 16, "structure_from_the_learned_potential": {"lattice_angstrom": [[4.614, 2.664, 0.0], [-4.614, 2.664, 0.0], [-1.518, 0.842, 40.904]], "species": ["Pb", "Pb", "Pb", "Si", "Rh", "Rh", "Rh", "Si", "Si", "Si", "C", "C", "C", "Si", "Si", "Si", "C", "C", "C", "Si", "Si", "Si", "C", "C", "C", "Si", "Si", "Si", "C", "C", "C", "Si", "Si", "Si", "C", "C", "C", "Si", "Si", "Si", "C", "C", "C", "Si", "Si", "Si", "C", "C", "C", "Si", "Si", "Si", "C", "C", "C", "Si", "Si", "Si", "Rh", "Rh", "Rh", "Pb", "Pb", "Pb", "Rh", "Rh", "Rh", "Pb", "Pb", "Pb", "Rh", "Rh", "Rh", "Pb"], "cartesian_positions_angstrom": [[-3.106, 3.582, -16.61], [3.046, 3.581, -16.521], [-0.033, 3.58, -14.943], [-3.097, 3.548, -12.811], [1.58, 3.189, -12.691], [-1.129, 2.343, -12.69], [4.103, 2.452, -12.675], [1.531, 2.699, -10.423], [-1.504, 2.66, -10.422], [-0.021, 5.306, -10.417], [-3.074, 3.555, -9.824], [-1.537, 0.891, -9.743], [0.002, 3.553, -9.734], [-3.076, 3.555, -7.9], [3.076, 3.555, -7.864], [0.0, 3.554, -7.86], [-1.544, 4.44, -7.251], [0.005, 1.774, -7.251], [-3.076, 1.786, -7.251], [0.002, 1.776, -5.356], [1.538, 4.445, -5.356], [-1.541, 4.44, -5.356], [1.538, 0.89, -4.717], [-1.538, 0.889, -4.722], [0.0, 3.553, -4.722], [1.538, 0.888, -2.832], [-1.538, 0.888, -2.832], [0.0, 3.552, -2.832], [-1.538, 2.664, -2.209], [0.0, 0.0, -2.209], [1.538, 2.664, -2.209], [-1.538, 2.664, -0.315], [0.0, 0.0, -0.315], [1.538, 2.664, -0.315], [1.538, 0.888, 0.315], [-1.538, 0.888, 0.315], [0.0, 3.552, 0.315], [1.538, 0.888, 2.203], [-1.538, 0.888, 2.203], [0.0, 3.552, 2.203], [0.0, 1.776, 2.826], [1.538, 4.44, 2.826], [-1.538, 4.44, 2.826], [0.0, 1.776, 4.714], [1.538, 4.44, 4.714], [-1.537, 4.44, 4.714], [1.539, 0.888, 5.356], [-1.538, 0.888, 5.356], [-0.0, 3.551, 5.356], [-1.538, 0.885, 7.233], [-0.0, 3.55, 7.233], [1.538, 0.886, 7.234], [1.538, 2.662, 7.868], [-1.538, 2.662, 7.867], [-0.001, -0.002, 7.867], [1.527, 2.674, 9.744], [0.019, 0.01, 9.743], [-1.535, 2.644, 9.743], [1.567, 0.903, 11.153], [-0.023, 3.566, 11.153], [3.08, 3.522, 11.156], [3.074, 1.765, 13.405], [-0.002, 1.762, 14.798], [1.536, 4.426, 14.808], [0.763, 0.43, 17.265], [-1.539, 1.763, 17.273], [0.766, 3.091, 17.275], [3.072, 1.761, 17.005], [1.532, 4.423, 19.576], [-0.004, 1.758, 19.59], [0.764, 0.422, 21.901], [-1.549, 1.759, 21.899], [0.766, 3.094, 21.906], [3.069, 1.757, 22.128]]}, "structure_relaxed_in_r2scan": {"lattice_angstrom": [[4.614, 2.664, 0.0], [-4.614, 2.664, 0.0], [-1.541, 0.856, 40.978]], "species": ["Pb", "Pb", "Pb", "Si", "Rh", "Rh", "Rh", "Si", "Si", "Si", "C", "C", "C", "Si", "Si", "Si", "C", "C", "C", "Si", "Si", "Si", "C", "C", "C", "Si", "Si", "Si", "C", "C", "C", "Si", "Si", "Si", "C", "C", "C", "Si", "Si", "Si", "C", "C", "C", "Si", "Si", "Si", "C", "C", "C", "Si", "Si", "Si", "C", "C", "C", "Si", "Si", "Si", "Rh", "Rh", "Rh", "Pb", "Pb", "Pb", "Rh", "Rh", "Rh", "Pb", "Pb", "Pb", "Rh", "Rh", "Rh", "Pb"], "cartesian_positions_angstrom": [[-3.114, 3.562, -16.663], [3.059, 3.561, -16.458], [-0.016, 3.551, -14.992], [-3.074, 3.561, -12.788], [1.589, 3.182, -12.695], [-1.122, 2.37, -12.688], [4.144, 2.471, -12.7], [1.532, 2.698, -10.417], [-1.519, 2.651, -10.413], [-0.032, 5.316, -10.418], [-3.082, 3.555, -9.813], [-1.544, 0.89, -9.728], [-0.006, 3.556, -9.743], [-3.08, 3.554, -7.897], [3.072, 3.553, -7.857], [-0.004, 3.554, -7.866], [-1.546, 4.437, -7.243], [0.003, 1.776, -7.244], [-3.08, 1.784, -7.243], [0.002, 1.776, -5.353], [1.536, 4.445, -5.353], [-1.543, 4.438, -5.353], [1.536, 0.889, -4.713], [-1.539, 0.889, -4.72], [-0.002, 3.553, -4.718], [1.538, 0.888, -2.832], [-1.538, 0.888, -2.832], [0.0, 3.552, -2.832], [-1.538, 2.664, -2.209], [0.0, 0.0, -2.209], [1.538, 2.664, -2.209], [-1.538, 2.664, -0.315], [0.0, 0.0, -0.315], [1.538, 2.664, -0.315], [1.538, 0.888, 0.315], [-1.538, 0.888, 0.315], [0.0, 3.552, 0.315], [1.538, 0.888, 2.203], [-1.538, 0.888, 2.203], [0.0, 3.552, 2.203], [0.0, 1.776, 2.826], [1.538, 4.44, 2.826], [-1.538, 4.44, 2.826], [0.001, 1.776, 4.718], [1.538, 4.439, 4.718], [-1.538, 4.439, 4.717], [1.539, 0.888, 5.35], [-1.537, 0.887, 5.35], [-0.0, 3.552, 5.35], [-1.537, 0.886, 7.237], [-0.0, 3.553, 7.237], [1.541, 0.89, 7.236], [1.538, 2.665, 7.855], [-1.537, 2.663, 7.855], [0.003, 0.002, 7.854], [1.504, 2.688, 9.734], [0.043, 0.018, 9.733], [-1.541, 2.615, 9.734], [1.596, 0.923, 11.147], [-0.06, 3.579, 11.144], [3.084, 3.478, 11.144], [3.082, 1.766, 13.375], [-0.011, 1.764, 14.809], [1.546, 4.427, 14.867], [0.76, 0.435, 17.263], [-1.532, 1.77, 17.364], [0.769, 3.085, 17.274], [3.075, 1.764, 17.027], [1.513, 4.424, 19.594], [0.009, 1.756, 19.645], [0.765, 0.406, 21.973], [-1.559, 1.757, 21.887], [0.77, 3.097, 21.966], [3.066, 1.754, 22.111]]}}], "notes_on_the_results": {"notes": ["in 1 of its 2 cells the two crystals have mixed, so the interface isn't abrupt: the barrier there is that of the mixed layer found, and not of the contact's own crystal and face, and the interface energy includes the heat of that reaction, as far as this thin cell and short search let it go", "the search could add or remove atoms at the chemical potentials given, as if from a reservoir, and the interface energy includes what that gained; had the two crystals been their only source, with pure elements left over, the same cells would give 1.03 J/m², or less if those elements reacted in turn"]}, "run_times": ["structure search with the learned potential PET-MAD, 2 runs (74 to 156 atoms): 282 to 917 s each on 16 vCPUs (AMD EPYC).", "r²SCAN relaxation in our DFT code, 2 runs (74 to 156 atoms): 83 to 300 s each on 16 vCPUs (Intel Xeon).", "r²SCAN single point in our DFT code (156 atoms): 1,029 s on 16 vCPUs (Intel Xeon).", "r²SCAN single point in our DFT code (74 atoms): 96 s on 16 vCPUs (Intel Xeon)."]}